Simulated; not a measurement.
{"formula": "La2CuPtO6", "space_group": "C2/m", "property": "effective masses", "method": {"name": "r²SCAN without spin–orbit coupling or phonons, as the bare bands' conductivity masses, averaged over each edge's carriers at 300 K", "program": "The DFT code and BoltzTraP2 26.3.1"}, "notes": ["A carrier's mass is the harmonic mean over directions.", "The distance to the next band is the least at one k-point, among the states within 0.1 eV of the edge.", "Spin–orbit coupling on its heavy atoms can change the masses markedly.", "The moments are held in their order, which a real crystal may have lost at 300 K. Another order, even of nearly the same energy, can halve or double a heavy mass.", "Values are capped at 50 mₑ. A heavier mass is only rough, and the interpolation's noise can make it far too light.", "The remaining notes are on the crystal's structure and ground state.", "r²SCAN binds monovalent Cu in oxides too weakly against divalent Cu and the metal, by about 0.1 eV for each Cu atom in our test against measurement. So it makes Cu₂O unstable against CuO and Cu, though the real one is stable.", "r²SCAN can choose the wrong magnetic order, or give one to a crystal that really has none."], "caution": "Some of these results are doubtful; see the notes after them.", "structure": {"cell": {"a": 9.973, "b": 5.401, "c": 5.534, "beta": 122.23}, "sites": [["La", "4i", 0.2525, 0, 0.7655], ["Cu", "2a", 0, 0, 0], ["Pt", "2d", 0, 0.5, 0.5], ["O", "4i", 0.2644, 0, 0.3511], ["O", "8j", 0.0581, 0.2491, 0.813]], "relaxed_in": "r²SCAN", "starting_structure": "a calculated one from the Alexandria database"}, "values": {"electron_mass_mₑ": 4.2, "electron_masses_by_direction_mₑ": {"at 2° from c": 2.8, "along b": 2.9, "at 2° from the normal to the bc plane": "over 50"}, "electron_density_of_states_mass_mₑ": 11, "effective_density_of_conduction_states_at_300_K_per_cm3": 9.4e+20, "distance_to_the_next_conduction_band_of_its_spin_eV": 1.32, "hole_mass_mₑ": 4.8, "hole_masses_by_direction_mₑ": {"at 14° from a": 3.1, "at 14° from the normal to the ab plane": 6.3, "along b": 7.0}, "hole_density_of_states_mass_mₑ": 8.0, "effective_density_of_valence_states_at_300_K_per_cm3": 5.7e+20, "distance_to_the_next_valence_band_of_its_spin_eV": 0.0}, "ground_state": {"method": "r²SCAN", "program": "dft", "energy_above_hull_meV_per_atom": 15, "magnetic_order": "antiferromagnetic"}, "notes_on_the_results": {"notes": ["Electrons: 2.80 mₑ at 2° from c, 2.90 along b and 58 at 2° from the normal to the bc plane, with a harmonic mean of 4.17. Their density-of-states mass, with all bands and valleys, is 11.2 mₑ. At the edge's own wavevector, the next band of its spin lies 2.26 eV higher. Among the states within 0.1 eV of the edge, that vertical distance falls to about 1.32 eV.", "The gap of these bands, 0.93 eV, is well under HSE06's, 2.84, but HSE06 can overstate the gaps of such compounds, so either may be the nearer.", "The magnetic cell is twice as large as the crystal's primitive cell. That folds the bands, so the next band can be the same one, brought from another wavevector.", "The remaining notes are on the crystal's structure and ground state.", "The crystal lies 15 meV per atom above another structure of this formula, one built by analogy with a form of La₂CuSnO₆, in space group P2_1/m.", "Without a U, the gap in r²SCAN of a compound with moments on an open d shell can be several times too narrow."], "on_the_method": {"known_error": "We have no test on magnets or on bands as narrow as its electrons' and holes', whose masses depend strongly on the functional, and whose real carriers often hop as small polarons."}}, "run_times": {"this_property": ["r²SCAN single point with band energies, 6 runs (20 atoms, 192 k-points, spin-polarised): from 21 s (bands at 1 k-point) to 66 s (bands at 285 k-points) on 16 vCPUs (AMD EPYC), summing to 4.9 min.", "BoltzTraP2, band interpolation and Boltzmann transport (20 atoms, 12 bands, 583 irreducible k-points): 8 s on 4 vCPUs (AMD EPYC).", "Together these used 79 vCPU-minutes."]}}